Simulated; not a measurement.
{"formula": "GeO2", "space_group": "P4_2/mnm", "property": "thermal expansion", "method": {"name": "the quasi-harmonic approximation to first order (Grüneisen's relation), by finite displacements in r²SCAN", "program": "The DFT code for the forces and stresses, with our own scripts for the phonons and their sums", "known_error": "In our test of r²SCAN on 31 insulators without moments, mostly simple and all bonded in three dimensions, the mean coefficient near 300 K was typically 9% from the measured one, and nine in ten were within 20%, while the seven whose axes were compared, all uniaxial, were typically 1 × 10⁻⁶/K off along an axis and 4 at worst, which a crystal that expands more may exceed."}, "notes": ["The phonons are frozen waves at 3 special wavevectors, in supercells of up to 24 atoms, with the crystal pulled and pushed by up to 0.8%.", "The modes and the stiffness are kept as at 0 K, so above 300 K a real crystal's coefficient usually rises further than these do.", "The full quasi-harmonic approximation, which lets the crystal soften as it swells and here, as a simplification, takes each frequency as a straight line in the strain, tends to overshoot in insulators.", "The listed modes are at the volume of 0 K, and their Grüneisen parameters are for pressure from all sides. A single mode's is less sure than a group's, above all at a low frequency.", "Left out are defects, melting and other changes of phase, and any anharmonicity beyond the modes' shift with strain.", "A mean coefficient is over the directions, and at one temperature unless a range is named. The bulk moduli are Reuss's bound. Those at 0 and 300 K are the static lattice's at those temperatures' volumes, so they have only the softening that comes from swelling. The modes are grouped by frequency, and their Grüneisen parameters are weighted by heat capacity. Those, the thermal pressures and any compliances are at the volume of 0 K with zero-point motion, and the mean coefficient is the thermal pressure over three times the modulus there.", "Wavevectors q are in the reciprocal axes of the conventional cell.", "The remaining notes are on the crystal's structure and ground state.", "The gap in r²SCAN is typically 20 to 30% too narrow, by our tests."], "values": {"mean_linear_expansion_at_300_K_1e-6_per_K": 5.3, "expansion_by_axis_at_300_K_1e-6_per_K": {"a": 6.9, "b": 6.9, "c": 2.2}, "thermal_pressure_by_axis_at_300_K_MPa_per_K": {"a": 3.8, "b": 3.8, "c": 3.7}, "compliances_at_0_K_per_TPa": {"S11 + S12": 2.6, "S13": -0.79, "S33": 2.23}, "mean_linear_expansion_by_temperature_1e-6_per_K": {"100 K": 1.4, "200 K": 3.8, "300 K": 5.3, "400 K": 6.2, "500 K": 6.8, "700 K": 7.3, "1000 K": 7.6, "1300 K": 7.8}, "mean_linear_expansion_from_300_to_1000_K_1e-6_per_K": 7.0, "fully_quasi_harmonic_expansion_at_300_K_1e-6_per_K": 5.5, "mean_gruneisen_parameter_at_300_K": 1.25, "mean_frequency_by_third_of_the_modes_cm-1": {"lowest": 227, "middle": 428, "highest": 697}, "gruneisen_parameter_by_third_of_the_modes": {"lowest": 1.3, "middle": 1.1, "highest": 1.3}, "part_of_mean_expansion_by_third_of_the_modes_1e-6_per_K": {"lowest": 2.5, "middle": 1.6, "highest": 1.2}, "thermal_pressure_at_300_K_MPa_per_K": 3.8, "zero_point_swelling_percent_of_volume": 0.79, "volume_at_300_K_Å3_per_atom": 9.4, "density_at_300_K_g_per_cm3": 6.16, "static_bulk_modulus_GPa": 244, "bulk_modulus_at_0_K_GPa": 235, "bulk_modulus_at_300_K_GPa": 232, "heat_capacity_at_constant_pressure_at_300_K_J_per_K_mol_atoms": 17.1, "specific_heat_at_300_K_J_per_g_K": 0.49, "calculated_wavevectors": [{"at": "q = (1/4, 1/4, 0)", "percent_of_zone": 25.0, "modes_as_cm-1_and_gruneisen_parameter": [[91, 0.4], [123, 1.1], [193, 0.8], [218, 2.43], [235, -0.2], [275, 1.51], [320, 1.65], [360, 1.67], [433, 1.17], [447, 1.41], [494, 1.2], [522, 1.31], [552, 1.25], [617, 1.29], [647, 1.57], [666, 1.38], [816, 1.45], [842, 1.55]]}, {"at": "q = (1/4, 1/4, 1/4)", "percent_of_zone": 50.0, "modes_as_cm-1_and_gruneisen_parameter": [[144, 1.0], [183, 2.18], [224, 1.58], [251, 0.19], [307, 0.97], [313, 2.65], [328, 0.45], [337, 0.9], [362, 0.73], [411, 1.11], [521, 1.86], [578, 1.04], [585, 1.71], [625, 1.39], [646, 1.14], [711, 1.21], [785, 1.43], [824, 1.5]]}, {"at": "q = (1/4, 1/4, 1/2)", "percent_of_zone": 25.0, "modes_as_cm-1_and_gruneisen_parameter": [[190, 0.32], [195, 0.5], [199, 3.05], [236, 3.21], [331, 0.34], [336, 0.51], [342, 0.53], [348, 0.69], [417, 0.74], [428, 1.15], [512, 1.94], [571, 2.55], [604, 0.98], [648, 1.0], [676, 0.95], [696, 1.31], [783, 1.53], [792, 1.44]]}]}, "measured": ["The measured bulk modulus is 259 GPa (quoted by Kumar et al., arXiv:2609.09469, 2026).", "Measured: Grüneisen parameter 1.166 (rutile, 293 K, thermal, from Hill average bulk modulus, ultrasonic pulse).", "Measured: bulk modulus 265 GPa (rutile type, K' fixed at 4, high-pressure X-ray diffraction).", "Measured: bulk modulus 258.85 GPa (rutile, 293 K, adiabatic, Hill average of single-crystal constants, ultrasonic pulse).", "Measured: density 6.2777 g/cm³ (rutile, 298 K, X-ray density).", "Measured: density 6.239 g/cm³ (tetragonal, 298 K).", "Measured: density 6.3 g/cm³ (tetragonal).", "Measured: heat capacity 50.166 J/(mol K), or 16.722 J/(K·mol of atoms) (tetragonal, 298 K).", "Measured: heat capacity 50.166 J/(mol K) (crII, 298.15 K).", "Measured: linear thermal expansion coefficient 4.51 10⁻⁶/K (tetragonal, 300 K, directional average).", "Measured: linear thermal expansion coefficient 6.1 10⁻⁶/K (rutile, in the basal plane, 298 K).", "Measured: linear thermal expansion coefficient 1.7 10⁻⁶/K (rutile, along c, 298 K).", "Measured: linear thermal expansion coefficient 7.01 10⁻⁶/K (tetragonal, in the basal plane, 300 K).", "Measured: volume 9.26 Å³/atom (diffraction).", "Measured: volume 9.21 Å³/atom (diffraction)."], "structure": {"cell": {"a": 4.411, "c": 2.87}, "sites": [["Ge", "2a", 0, 0, 0], ["O", "4f", 0.306, 0.306, 0]], "relaxed_in": "r²SCAN", "starting_structure": "a calculated one from the Materials Project"}, "ground_state": {"method": "r²SCAN", "program": "dft", "energy_above_hull_meV_per_atom": 0, "magnetic_order": "none"}, "notes_on_the_results": {"notes": ["As a check, another set that samples the zone more coarsely (3 special wavevectors, in supercells of up to 24 atoms) gives a mean coefficient of 5.4 × 10⁻⁶/K and a mean Grüneisen parameter of 1.27, both at 300 K. Along an axis the two sets' coefficients differ by up to 0.3 × 10⁻⁶/K. Both sets were chosen by the learned potentials PET-OMAD and PET-MAD, which give 6.1 and 5.9 × 10⁻⁶/K for the mean coefficient at 300 K, on structures that the potentials relaxed and DFT didn't.", "In the coarser set of wavevectors, the Grüneisen parameters of the groups of modes differ by up to 0.09, and their mean frequencies by up to 5%.", "Modes with a negative Grüneisen parameter cancel under 1% of what the rest adds to the mean coefficient. In the coarser set that share is 0%.", "In DFT the crystal has no imaginary mode at the wavevectors that were calculated for these numbers, near the volume that zero-point motion gives it. It is stable throughout the zone in the learned potentials PET-OMAD, PET-MAD and PET-OMat, on structures that the potentials relaxed and DFT didn't.", "A separate calculation of its harmonic spectrum, by frozen waves, found no imaginary mode at its own wavevectors.", "The remaining notes are on the crystal's structure and ground state.", "The crystal's relaxation began in space group Pnnm with 6 atoms in the primitive cell, and ended within 0.03 Å of the higher symmetry of space group P4_2/mnm."]}, "run_times": {"this_property": ["The learned potential PET-OMAD, relaxation, and quasi-harmonic phonons in supercells (6-atom unit cell): 43 s on 4 vCPUs (Intel Xeon).", "The learned potential PET-MAD, relaxation, and quasi-harmonic phonons in supercells (6-atom unit cell): 52 s on 4 vCPUs (Intel Xeon).", "The learned potential PET-OMat, relaxation, and quasi-harmonic phonons in supercells (6-atom unit cell): 42 s on 4 vCPUs (Intel Xeon).", "r²SCAN single point, 12 runs (6 atoms, 384 k-points): 4 to 6 s each on 4 vCPUs (AMD EPYC), summing to 60 s.", "r²SCAN single point, 76 runs (24 atoms): from 6 s (75 k-points) to 14 s (72 k-points) on 16 vCPUs (AMD EPYC), summing to 13 min.", "Together these used 3.6 vCPU-hours."]}}